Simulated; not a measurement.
{"formula": "Nb3O7F", "space_group": "Cmmm", "property": "orbital make-up of the electronic states", "method": {"name": "r²SCAN, with Löwdin's projections of the states", "program": "our DFT code", "known_error": "In our tests on 61 crystals, our DFT code and VASP agreed within 0.05 eV on a centre and 1 point on a share nine times in ten, but another choice of orbitals often changes a share by 10 to 60% of itself, and typically moves a centre by 0.1 eV, or by 0.3 for an early metal's d and 0.7 for a metal's p."}, "notes": ["Our DFT code projects the states on free atoms' orbitals, made orthogonal by Löwdin's method, and our own script averages over energy, so counts and shares are approximate.", "A shell's centre is the mean energy of the middle 80% of its filled states, over all its element's atoms, and its marks are the means around their 10% and 90% points. Its count includes its share of the bonds, so a formally empty shell has one too.", "What a shell has below the lowest energy that is counted, as in the 2s bands of N, O and F, is left out, so its count can be short.", "Energies are from the valence-band top, and states are counted down to −12 eV. A shell may have gaps between its marks, so its centre is a mean and needn't be a level. Weight in a distant band can pull a mark far out, and the centre too.", "The shares of the highest filled and the lowest empty state are means over any states that are degenerate with them. Those within 0.3 eV can differ, since a flatter band nearby can outweigh that state.", "The rest of the states lies in shells that aren't named, such as most elements' outer s, or in no orbital, as between the atoms. Most metals' empty p shells aren't projected on, so their neighbours' counts and shares take in part of that weight.", "The remaining notes are on the crystal's structure and ground state.", "The gap in r²SCAN is typically 20 to 30% too narrow, by our tests."], "caution": "The crystal's structure or ground state is in some doubt; see the notes after the results.", "structure": {"cell": {"a": 6.457, "b": 10.72, "c": 3.84}, "sites": [["Nb", "2a", 0, 0, 0], ["Nb", "4i", 0, 0.3017, 0], ["O", "2d", 0, 0, 0.5], ["O", "4j", 0, 0.315, 0.5], ["O", "8p", 0.1911, 0.1462, 0], ["F", "2b", 0.5, 0, 0]], "relaxed_in": "r²SCAN", "starting_structure": "a calculated one from the Materials Project"}, "values": {"filled_shells": {"Nb 4d": {"electrons_per_atom": 2.4, "centre_eV": -4.1, "lower_mark_eV": -5.9, "upper_mark_eV": -2.0}, "O 2p": {"electrons_per_atom": 4.8, "centre_eV": -2.63, "lower_mark_eV": -5.2, "upper_mark_eV": -0.8}, "F 2p": {"electrons_per_atom": 5.6, "centre_eV": -4.02, "lower_mark_eV": -6.0, "upper_mark_eV": -2.0}}, "shares_within_0.3_eV_of_the_valence_band_top_percent": {"O 2p": 99, "Nb 4d": 1, "the rest": 1}, "shares_within_0.3_eV_of_the_conduction_band_bottom_percent": {"Nb 4d": 96, "O 2p": 4, "the rest": 1}, "shares_of_the_highest_filled_state_percent": {"O 2p": 99}, "shares_of_the_lowest_empty_state_percent": {"Nb 4d": 100}}, "ground_state": {"method": "r²SCAN", "program": "our DFT code", "energy_above_hull_meV_per_atom": 16, "magnetic_order": "none"}, "notes_on_the_results": {"notes": ["The remaining notes are on the crystal's structure and ground state.", "Another structure of this formula, one built by analogy with a form of Np₃O₇F, in space group Cm, lies 15 meV per atom below the crystal."]}, "run_times": {"this_property": ["Our DFT code, r²SCAN single point with density of states (11 atoms, 175 k-points, 1,500-point k-mesh for the density of states): 13 s on 16 vCPUs (AMD EPYC)."]}}